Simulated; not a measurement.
{"formula": "SrAs2O6", "space_group": "P6_3/mcm", "property": "Seebeck coefficient against doping and temperature", "of": {"carriers": "holes"}, "method": {"name": "Boltzmann equation at a constant relaxation time, on r²SCAN's bands with spin–orbit coupling", "program": "The DFT code and BoltzTraP2 26.3.1", "known_error": "In our only tests with gaps over 1 eV in r²SCAN, on three oxides and TiCoSb, whose gaps reach 2.2 eV, it fell short of all 14 measured coefficients, typically by a third. Our checks add no k-points between the lines that a note describes, so a value can occasionally be off by several times what they show, above all where many bands cross near an edge, as in a supercell."}, "notes": ["Each mass is that of one parabolic band with as many holes and the same conductivity or Seebeck coefficient.", "The values without an axis are for grains of all orientations side by side.", "While one sign of carrier conducts, the coefficient depends on how the relaxation time changes with energy, and not on its length. The second set of values has scattering in proportion to the density of states, which in doped crystals missed measurements by more, nearly always falling short, and sometimes had the wrong sign.", "Doping only moves the Fermi level in the static crystal's bands, which is crude at 10²¹ per cm³. Phonon drag and polarons are left out, and whether the crystal can be so doped or so heated isn't calculated.", "The remaining notes are on the crystal's structure and ground state.", "The gap in r²SCAN is typically 20 to 30% too narrow, by our tests."], "caution": "Some of these results are doubtful; see the notes after them.", "values": {"net_doping_per_cm3": [1e+18, 1e+19, 1e+20, 1e+21], "seebeck_coefficient_microvolt_per_K": {"300 K": [803, 605, 407, 213], "600 K": [877, 679, 480, 284], "900 K": [911, 712, 514, 316]}, "seebeck_coefficient_with_scattering_by_density_of_states_microvolt_per_K": {"300 K": [769, 571, 373, 181], "600 K": [848, 650, 452, 256], "900 K": [898, 700, 502, 305]}, "seebeck_coefficient_by_axis_microvolt_per_K": {"a": {"300 K": [813, 615, 418, 232], "600 K": [909, 710, 512, 316], "900 K": [937, 738, 540, 341]}, "c": {"300 K": [798, 600, 401, 203], "600 K": [854, 655, 457, 258], "900 K": [886, 688, 489, 291]}}, "conductivity_over_relaxation_time_1e18_per_ohm_m_s": {"300 K": [0.0054, 0.054, 0.53, 5.0], "600 K": [0.0039, 0.039, 0.39, 3.8], "900 K": [0.0031, 0.031, 0.31, 3.0]}, "conductivity_over_relaxation_time_by_axis_1e18_per_ohm_m_s": {"a": {"300 K": [0.0028, 0.028, 0.28, 2.6], "600 K": [0.0025, 0.025, 0.25, 2.5], "900 K": [0.0023, 0.023, 0.23, 2.3]}, "c": {"300 K": [0.011, 0.11, 1.0, 9.9], "600 K": [0.0067, 0.067, 0.67, 6.4], "900 K": [0.0048, 0.048, 0.48, 4.6]}}, "fermi_level_below_the_valence_band_top_eV": {"300 K": [-0.19, -0.13, -0.07, 0.0], "600 K": [-0.43, -0.31, -0.19, -0.06], "900 K": [-0.68, -0.5, -0.32, -0.14]}, "conductivity_mass_in_electron_masses": {"300 K": [5.3, 5.3, 5.3, 5.6], "600 K": [7.2, 7.2, 7.3, 7.5], "900 K": [9.1, 9.1, 9.1, 9.3]}, "seebeck_mass_in_electron_masses": {"300 K": [11, 11, 11, 11], "600 K": [9.7, 9.7, 9.7, 9.6], "900 K": [8.4, 8.4, 8.4, 8.3]}, "highest_power_factor_over_relaxation_time_1e10_W_per_m_K2_s": {"300 K": 23, "600 K": 30, "900 K": 30}, "doping_at_that_power_factor_per_cm3": {"300 K": 1e+21, "600 K": 1e+21, "900 K": 1e+21}, "seebeck_coefficient_at_that_power_factor_microvolt_per_K": {"300 K": 213, "600 K": 284, "900 K": 316}, "gap_of_these_bands_eV": 4.39}, "structure": {"cell": {"a": 4.868, "c": 10.926}, "sites": [["Sr", "2a", 0, 0, 0.25], ["As", "4d", "1/3", "2/3", 0], ["O", "12k", 0.3826, 0, 0.0949]], "relaxed_in": "r²SCAN", "starting_structure": "a calculated one from the Materials Project"}, "ground_state": {"method": "r²SCAN", "program": "dft", "energy_above_hull_meV_per_atom": 0, "magnetic_order": "none"}, "notes_on_the_results": {"notes": ["The holes are so heavy that they may hop rather than move in bands, which the calculation assumes.", "The bands have a gap of 4.39 eV, against a gap of 4.39 eV without spin–orbit coupling.", "Within 0.3 eV of their top, the valence bands have maxima at K (2 valleys), at a point near k = (0.19, 0.18, 0) (one valley, 0.01 eV lower), at a point near k = (0.43, 0.14, 0) (6 valleys, 0.08 eV lower), at a point near k = (0.43, 0.13, 0) (6 valleys, 0.10 eV lower) and further off at other points. Here k is in the reciprocal axes of the conventional cell. Valleys with a barrier of under 15 meV between them count as one. Where two bands cross, the interpolation can make the crossing look like a valley.", "The sums count the calculated bands' states within 1.2 eV of the band edges, with BoltzTraP2's limit on the Fermi function's argument (fd._FD_XMAX) set to 60. For the second set, our script finds the mean squared velocity at each energy in bins of 0.005 meV, on up to eight randomly shifted k-meshes.", "BoltzTraP2 interpolated the bands from 216 k-points that symmetry leaves distinct, and misses further points near the edges by about 1 meV. The crystal's lattice planes lie up to 10.9 Å apart, so each k-point near a band edge was put on a line of 16 across the zone, at right angles to those planes. As a check, the sums were repeated with lines of half as many, and with a Fourier series that is smoother from one line to the next, each time with other random shifts. That changes the given tables of Seebeck coefficients and conductivities by 5% or less, with a coefficient's size taken as at least 86 μV/K and at most 500.", "The highest power factor is sought among the dopings of 10¹⁷ to 10²¹ per cm³ that give the coefficient the carriers' own sign, and leave the Fermi level within 0.5 eV of the gap. At 300, 600 and 900 K it is still rising at one of those limits."]}, "run_times": {"this_property": ["r²SCAN+SOC single point with band energies, 2 runs (18 atoms, 75 k-points): 31 s (bands at 30 k-points) and 73 s (bands at 84 k-points) on 16 vCPUs (Intel Xeon).", "r²SCAN+SOC single point with band energies (18 atoms, 75 k-points, bands at 148 k-points): 2.8 min on 16 vCPUs (Intel Xeon).", "BoltzTraP2, band interpolation and Boltzmann transport, 3 runs (18 atoms, 18 bands): from 14 s (120 irreducible k-points) to 19 s (216 irreducible k-points) on 4 vCPUs (AMD EPYC), summing to 50 s.", "BoltzTraP2, band interpolation and search for valleys (18 atoms, 18 bands, 74 irreducible k-points): 2 s on 4 vCPUs (AMD EPYC).", "Together these used 75 vCPU-minutes."]}}